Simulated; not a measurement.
{"formula": "MnF2", "space_group": "P4_2/mnm", "property": "the elastic constants, and the bulk, shear and Young's moduli", "method": {"name": "small strains, starting from the crystal as relaxed in BLYP", "program": "our DFT code", "run_in": "BLYP", "as_run": ["Our DFT code strained the relaxed crystal, in BLYP."], "in_general": "The cell is strained slightly along each independent direction, its atoms are relaxed, and the elastic constants are read from the stresses, in the ground state's own method and magnetic order. The moduli are Hill's means for a dense polycrystal at 0 K. They say how a perfect crystal gives at first, and nothing of when it yields or breaks. Our DFT code, VASP or ABINIT gives the forces and stresses, and our own scripts fit the constants to them. Outside our DFT code they also relax the atoms, and they correct VASP's stress for its cutoff."}, "notes": ["Our DFT code strained the relaxed crystal, in BLYP."], "values": {"bulk_modulus_in_GPa": 81, "shear_modulus_in_GPa": 28, "Young's_modulus_in_GPa": 74}, "structure": {"cell": {"a": 4.979, "c": 3.339}, "sites": [["Mn", "2a", 0, 0, 0], ["F", "4f", 0.3032, 0.3032, 0]], "relaxed_in": "BLYP", "starting_structure": "a measured one from the Crystallography Open Database"}, "notes_on_the_results": {"notes": ["Elastic constants in GPa (atoms relaxed under strains of about 1%, x along a and y in the plane of a and b): C₁₁ = 94.9, C₁₂ = 71.2, C₁₃ = 64.5, C₃₃ = 147, C₄₄ = 25.8, C₆₆ = 59.8.", "A polycrystal, by Hill's mean: bulk modulus 80.8 GPa, shear modulus 27.6 GPa, Young's modulus 74.4 GPa, Poisson's ratio 0.35."]}, "run_times": {"this_calculation": ["Our DFT code, BLYP relaxation in a fixed cell for the elastic constants, 2 runs (6 atoms, 192 k-points, spin-polarised, 3 steps): 9 to 10 s each on 16 vCPUs (Intel Xeon).", "Our DFT code, BLYP relaxation in a fixed cell for the elastic constants, 3 runs (6 atoms, 192 k-points, spin-polarised): from 8 s (1 step) to 16 s (4 steps) on 4 vCPUs (Intel Xeon), summing to 37 s.", "Together these used 7.5 vCPU-minutes."]}}